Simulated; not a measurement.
{"formula": "YZnAsO", "space_group": "P4/nmm", "property": "point defect", "of": {"defect": "As on O's site"}, "method": {"name": "HSE06 supercell at one k-point, with the atoms held where r²SCAN left them after a search in PBEsol, and corrected for its size", "program": "VASP 6.6.1, with our DFT code for the band gap and the permittivities, and pydefect 0.10.1 for the correction", "known_error": "This sort of defect wasn't checked systematically, but donors' levels deeper than 0.1 eV were 0.3 eV from measured ones on average, and anion vacancies' 0.5 eV."}, "notes": ["Charges from +3 to −1 were calculated, in a supercell of 64 atoms whose images lie 11.1 Å apart. There, at one mean-value k-point, away from Γ, VASP relaxed 21 defect structures with PBEsol, and then, with r²SCAN, the best at each charge that the defect held. A relaxation stops, often at its first step in the second functional, once it is predicted to gain under 4 meV more in the first or 8 meV in the second, and that gain is counted. One that runs out of steps may have up to 50 meV left. The size correction (after Kumagai and Oba) uses a static permittivity of 18 to 29 by axis.", "VASP then ran HSE06 on six of the defect's structures and on the perfect cell, with the atoms held. Those are the states that were stable in r²SCAN or might become so, and the hybrid hasn't tested any other charge. The valence-band top is the perfect cell's highest level, moved by r²SCAN's step from its k-point to the true top, and the gap of 1.8 eV is HSE06's by our DFT code.", "The remaining notes are on the crystal's structure and ground state.", "The gap in r²SCAN is typically 20 to 30% too narrow, by our tests."], "caution": "Some of these results are doubtful; see the notes after them.", "values": {"host_band_gap_eV": 1.79, "stable_charges": [3, 2, 1, 0, -1], "transition_levels": [{"charges": "+3/+2", "above_valence_band_eV": 0.07, "below_conduction_band_eV": 1.73}, {"charges": "+2/+1", "above_valence_band_eV": 0.18, "below_conduction_band_eV": 1.62}, {"charges": "+1/0", "above_valence_band_eV": 0.85, "below_conduction_band_eV": 0.94}, {"charges": "0/-1", "above_valence_band_eV": 1.24, "below_conduction_band_eV": 0.56}]}, "structure": {"origin_choice": 2, "cell": {"a": 3.938, "c": 8.88}, "sites": [["Y", "2c", 0.25, 0.25, 0.3783], ["Zn", "2a", 0.75, 0.25, 0], ["As", "2c", 0.25, 0.25, 0.8197], ["O", "2b", 0.75, 0.25, 0.5]], "relaxed_in": "r²SCAN", "starting_structure": "a calculated one from the Materials Project"}, "ground_state": {"method": "r²SCAN", "program": "our DFT code", "energy_above_hull_meV_per_atom": 0, "magnetic_order": "none"}, "notes_on_the_results": {"notes": ["As the Fermi level rises through the gap, the defect's charge goes from +3 to +2, then +1, then 0, then −1. (+3/+2) lies 0.07 eV above the valence-band top and 1.73 eV below the conduction-band bottom. (+2/+1) lies 0.18 eV above the valence-band top and 1.62 eV below the conduction-band bottom. (+1/0) lies 0.85 eV above the valence-band top and 0.94 eV below the conduction-band bottom. (0/−1) lies 1.24 eV above the valence-band top and 0.56 eV below the conduction-band bottom.", "Counting from the valence-band top, the study from r²SCAN's energies, in the same gap, has (+1/0) at 0.83 eV; (0/−1) at 1.13 eV.", "At a charge of −1, it has 4 Y at 2.53 to 2.60 Å and 4 O at 2.92 to 2.95 Å, where O had 4 Y at 2.25 Å and 4 O at 2.78 Å, and lies 0.4 Å off the site. At a charge of 0, with one unpaired electron and 77% of the atoms' spin on four Y, it has 1 Zn at 2.29 Å, 2 As at 2.58 to 2.60 Å and 2 Y at 2.77 Å, where O had 4 Y at 2.25 Å (of which 2 Y are now 4.47 Å away), and lies 2.8 Å off the site. At a charge of +1, it has 1 Zn at 2.31 Å, 2 As at 2.59 Å and 2 Y at 2.72 to 2.77 Å, where O had 4 Y at 2.25 Å (of which 2 Y are now 4.39 Å away), and lies 2.6 Å off the site. At a charge of +2, with one unpaired electron and 52% of the atoms' spin on two As, it has 1 Zn at 2.36 Å, 2 As at 2.50 to 2.57 Å and 2 Y at 2.72 Å, where O had 4 Y at 2.25 Å (of which 2 Y are now 4.15 to 4.20 Å away), and lies 2.4 Å off the site. At a charge of +3, it has 2 As at 2.42 Å, 2 Y at 2.66 Å and 1 Zn at 2.74 Å, where O had 4 Y at 2.25 Å (of which 2 Y are now 3.51 Å away), and lies 1.8 Å off the site.", "That near the valence-band top, and at so high a charge, (+3/+2) and (+2/+1) may not lie in the gap at all, given the error of the correction for the cell's size.", "At a charge of 0, +1 and +2 it has moved so far that it is really an interstitial beside a vacancy. Only the nearest neighbours are listed, so longer bonds may be left out.", "The charge +2 is stable by only 0.05 eV, which is within this method's error, so it may not be stable at all."]}, "run_times": {"this_property": ["Our DFT code, r²SCAN single point (8 atoms, 64 k-points): 6 s on 4 vCPUs (AMD EPYC).", "Our DFT code, HSE06 single point with band energies (8 atoms, 64 k-points, bands at 1 k-point): 26 s on 16 vCPUs (AMD EPYC).", "Our DFT code, r²SCAN single point with band energies (8 atoms, 128 k-points, bands at 4 k-points): 5 s on 4 vCPUs (AMD EPYC).", "Our DFT code, r²SCAN DFPT Γ-point phonons, permittivity and Born charges with their ground state (8 atoms, 100 k-points, 500-point k-mesh for the density and further k-points of its own for the field's response): 59 s on 16 vCPUs (AMD EPYC).", "pydefect, finite-size charge corrections, 31 runs: 1 to 4 s each on 4 vCPUs, summing to 71 s.", "Its runs, timed or not, include those on the perfect crystal, and the semilocal search for the defect's structures."]}}